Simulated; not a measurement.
{"formula": "ZrTa4Mn5", "space_group": "P4/mmm", "property": "Bader charges", "method": {"name": "r²SCAN, with Bader's analysis of the density", "program": "our DFT code", "known_error": "In our tests on over 100 crystals, our DFT code's and VASP's mean charges of an element differed by 0.01 e in the median, and by about 0.3 e at most, in perchlorates, where our DFT code's match a calculation with all the electrons."}, "notes": ["Sites are numbered by element in the order of the structure's list, and are given only where an element's atoms differ by 0.05 e or more.", "A Bader charge is not an oxidation state: in a salt it's usually smaller, and in an alloy it also counts how the atoms share the space.", "Our own script averages the atoms' charges, and gives any maximum of the density on a bond between two like atoms of a non-metal or metalloid to those atoms.", "Electrons between the atoms, as in an electride, count as an atom's unless the density has a maximum there.", "The values leave out spin–orbit coupling."], "values": {"mean_charges_e": {"Zr": 1.16, "Ta": 0.72, "Mn": -0.81}, "charges_of_unlike_sites_e": {"Mn1": -0.72, "Mn2": -0.94, "Mn3": -0.71}, "mean_basin_volumes_Å3": {"Zr": 13.8, "Ta": 14.7, "Mn": 14.4}}, "structure": {"cell": {"a": 3.064, "c": 15.395}, "sites": [["Zr", "1a", 0, 0, 0], ["Ta", "2g", 0, 0, 0.203], ["Ta", "2g", 0, 0, 0.4011], ["Mn", "1d", 0.5, 0.5, 0.5], ["Mn", "2h", 0.5, 0.5, 0.1091], ["Mn", "2h", 0.5, 0.5, 0.3041]], "relaxed_in": "r²SCAN", "starting_structure": "a calculated one from the Alexandria database"}, "ground_state": {"method": "r²SCAN", "program": "our DFT code", "energy_above_hull_meV_per_atom": 60, "magnetic_order": "none"}, "run_times": {"this_property": ["Our DFT code, r²SCAN single point with Bader charges (10 atoms, 676 k-points): 39 s on 4 vCPUs (AMD EPYC)."]}}